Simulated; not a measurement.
{"step": "NH3* + O* → NH2* + OH*", "face": "hexagonal MoSi₂(10-11)", "about": "Part of a network of reactions for the thermal atomic layer deposition of MoSi2 on itself. The slab was cut from the crystal at rev-vdW-DF2's lattice (a = 4.612, c = 6.600 Å), and is 6.8 Å thick, with its lowest 45% of atoms held and Si outermost. In rev-vdW-DF2 it had the lowest surface energy, by only 0.7%, of 24 endings of 6 low-index faces that aren't polar, each in its smallest cell, at chemical potentials midway between those of the film's equilibria with its two neighbouring solids. In rev-vdW-DF2's tests of this slab with Cl, CO and an adatom, a finer k-mesh than the energies' moved an energy of adsorption by up to 0.02 eV (1.5%), a wider cell (where the site was the same) by 0.02 eV (1.3%), and more held layers by 0.03 eV (2.0%), where the percentages are of those energies' mean size. The solid MoSi2 of a cycle's reactions is the usual form, against which this one's static energy is +0.028 eV an atom in rev-vdW-DF2. The film is taken to be this form of the crystal, though it may grow in another, or be amorphous.", "method": "Plane-wave PAW DFT in our DFT code. rev-vdW-DF2 made the structures and vibrations, from starts that learned potentials proposed, and r²SCAN+rVV10, optB88-vdW and RPBE are single points on those structures. optB88-vdW is close kin to rev-vdW-DF2, so their agreement shows little, and RPBE has no dispersion, so it binds large fragments too weakly. A star marks what is adsorbed. Each fragment is alone in its cell on a clean face, where a film that grows is crowded and rough. Energies are electronic, with no zero-point energy unless they say so. The slab is Mo18Si42, with its lowest 27 atoms held, in a cell of 1.07 nm² by 22.5 Å, with a dipole correction. Its k-mesh is 2×2 shifted for structures and 3×3 for energies, which are extrapolated from a Gaussian smearing of 0.2 eV. Each energy had a search for lower electronic states. rev-vdW-DF2's also tested for a magnet, and the other methods have spin only where it found one. Wavenumbers are with the slab held still, so by the reduced mass the stretch of a bond to one of its atoms is too low, by up to about half where that atom is much the lighter. Reactants and products are each at their lowest found, and apart, from runs that aren't among those timed here. Atoms count as bonded within 1.22 times the sum of their covalent radii plus 0.1 Å, and hollows of different stacking aren't told apart.", "search": "The learned potential PET-MAD began 18 scans and 40 guesses with the bonds half made, and refined the lowest, which it also tried at 24 other places. Another learned potential climbed from 32 copies of the lowest tops. DFT tried 1 of the lowest paths, and a lower one may exist. Moves between sites and conformers are taken to be faster than the step. One calculator jumped between all these structures, which is the likely cause of any warning on its trajectory's energy.", "known_errors": ["Against 15 barriers of small molecules on Ru, Rh, Ir and NiAl, derived from measurements (three are those of functionals that match molecular beams, one of them RPBE), the mean absolute error was 0.41 eV (46% of the mean size) in rev-vdW-DF2, 0.50 (55%) in r²SCAN+rVV10, 0.35 (39%) in optB88-vdW and 0.16 (18%) in RPBE. On average rev-vdW-DF2 put the 7 from the gas 0.56 eV (77%) too low, the 5 splittings on the surface 0.29 eV (31%) too low and the 3 recombinations 0.28 eV (22%) too high. In rev-vdW-DF2, 29 differences between them of over 0.2 eV (0.87 on average) were 58% off, and 86% had the right sign. So rev-vdW-DF2 missed our pass mark (0.2 eV and 25%, with differences under 50% off and 85% right in sign). RPBE met it. Trends between faces are barely tested. No measured case had a halogen, a precursor or a large ligand, or was on Mo or a silicide.", "A random 162 steps were searched again on PET-MAD alone, about three times as hard and from another seed. In rev-vdW-DF2 its top was over 0.1 eV lower (about 14% of a typical barrier) in 24, and that much higher in 11. Only 10 of the lower ones were converged saddles that lead to the products, and those were at most 0.5 eV lower.", "As a test of the program alone, VASP made r²SCAN+rVV10 single points on the same structures for 1099 steps of smaller fragments without spin. Its barriers differed from our DFT code's by a mean 0.004 eV (0.6% of their mean size), and by at most 0.03."], "outcome": "The top is a saddle that was converged on DFT's forces, with a negative curvature along its mode. DFT relaxations from its two sides gave the structures before and after it. Those could stop at 0.05 eV/Å, so either may be a shelf and no true minimum.", "top_above_the_reactants_eV": {"rev-vdW-DF2": 0.0, "r²SCAN+rVV10": 0.0, "optB88-vdW": -0.02, "RPBE": 0.17, "range": "0.19 eV, of values near zero (0.02 eV without RPBE)"}, "reaction_energy_eV": {"rev-vdW-DF2": -0.43, "r²SCAN+rVV10": -0.55, "optB88-vdW": -0.47, "RPBE": -0.22, "range": "0.33 eV, 79% of their mean size (0.12 eV without RPBE)", "signs": "agree"}, "rates": {"about": "By transition-state theory, at kT/h over the highest in free energy of the top and the two sides, with no tunnelling, diffusion or count of equivalent paths. Where two fragments meet, a constant is per site, and is to be multiplied by both coverages. The adsorbate's atoms vibrate harmonically on a rigid slab, with imaginary modes and those under 50 cm⁻¹ raised to that, which understates the entropy of what is loosely bound.", "°C": [200, 300, 400], "forward": {"rev-vdW-DF2_zero_point_change_to_the_top_eV": -0.13, "rev-vdW-DF2_prefactor_over_the_top_at_300_°C_per_s": "1.8e+12", "log10_rate_constant_per_s": {"rev-vdW-DF2": [13.0, 13.1, 13.1], "r²SCAN+rVV10": [13.0, 13.1, 13.1], "optB88-vdW": [13.0, 13.1, 13.1], "RPBE": [11.8, 11.9, 11.9], "range": [1.2, 1.2, 1.2], "range_without_RPBE": [0.0, 0.0, 0.0]}}, "backward": {"rev-vdW-DF2_zero_point_change_to_the_top_eV": -0.11, "rev-vdW-DF2_prefactor_over_the_top_at_300_°C_per_s": "5.9e+12", "log10_rate_constant_per_s": {"rev-vdW-DF2": [8.7, 9.6, 10.3], "r²SCAN+rVV10": [7.4, 8.6, 9.4], "optB88-vdW": [8.3, 9.3, 10.0], "RPBE": [9.7, 10.2, 10.6], "range": [2.3, 1.6, 1.2], "range_without_RPBE": [1.3, 1.0, 0.9]}}}, "in_rev-vdW-DF2": {"apart": {"NH3*": "N to 1 Si", "O*": "O to 2 Si", "NH2*": "N to 1 Mo and 1 Si", "OH*": "O to 1 Mo and 1 Si"}, "along_the_path": {"before": {"eV_against_the_top_on_the_structures_mesh": -0.17, "parting_N1–H3_Å": 1.06, "forming_H3–O5_Å": 1.74, "bonded": "N to 1 Si; O to 1 Mo and 1 Si"}, "top": {"eV_against_the_top_on_the_structures_mesh": 0.0, "parting_N1–H3_Å": 1.34, "forming_H3–O5_Å": 1.2, "bonded": "N to 1 Si; O to 1 Mo and 1 Si"}, "after": {"eV_against_the_top_on_the_structures_mesh": -0.05, "parting_N1–H3_Å": 1.7, "forming_H3–O5_Å": 1.03, "bonded": "N to 1 Si; O to 1 Mo and 1 Si"}}, "at_the_top": {"bonds_to_the_slab_Å": {"N1–Si(s)": [1.86], "O5–Si(s)": [1.69], "O5–Mo(s)": [2.25]}, "own_bonds_Å": {"N1–H2": 1.03, "N1–H3": 1.34, "N1–H4": 1.03, "H3–O5": 1.2}, "bader_charge_e": -1.5, "bader_charges_e": {"N1": -1.39, "H2": 0.38, "H3": 0.55, "H4": 0.37, "O5": -1.41}, "work_function_eV": {"clean": 5.07, "with_it": 4.55}, "d_band_centre_of_the_bonded_atoms_when_clean_eV": -0.1, "largest_move_of_a_slab_atom_Å": 0.49, "wavenumbers_cm-1": "869i 167 240 275 497 506 601 642 822 850 1353 1509 1540 3315 3401", "structure_Å": "N1 0.00 0.00 1.16; H2 0.97 -0.19 1.43; H3 -0.23 1.30 0.96; H4 -0.62 -0.33 1.92; O5 -0.69 2.36 0.61; Si(s) -0.45 -0.69 -0.50; Mo(s) 0.29 3.37 -1.15; Si(s) -2.24 1.95 0.07"}}, "notes_on_the_results": {"doubts": ["The minimum just before the top, with the reactants side by side, lies 0.17 eV below them apart, so the barrier from there is that much higher."]}, "run_times": ["a search for a fragment's poses with the learned potential PET-MAD (64 atoms): 87 s on 16 vCPUs (Intel Xeon).", "a search for a step's saddles with the learned potential PET-MAD (65 atoms): 1,554 s on 16 vCPUs (AMD EPYC).", "rev-vdW-DF2 search for a saddle and its ends in our DFT code, with the learned potential PET-MAD choosing the steps (65 atoms): 321 s on 16 vCPUs (AMD EPYC).", "rev-vdW-DF2 relaxation of a slab in our DFT code (60 atoms): 35 s on 16 vCPUs (Intel Xeon).", "rev-vdW-DF2 single point on a slab in our DFT code, with a search for lower electronic states, 3 runs (60 to 65 atoms): 17 to 347 s each on 16 vCPUs (AMD EPYC, Intel Xeon).", "r²SCAN+rVV10 single point on a slab in our DFT code, with a search for lower electronic states, 2 runs (60 to 65 atoms): 61 to 229 s each on 16 vCPUs (AMD EPYC, Intel Xeon).", "optB88-vdW single point on a slab in our DFT code, with a search for lower electronic states, 2 runs (60 to 65 atoms): 101 to 108 s each on 16 vCPUs (Intel Xeon).", "RPBE single point on a slab in our DFT code, with a search for lower electronic states, 2 runs (60 to 65 atoms): 25 to 34 s each on 16 vCPUs (Intel Xeon).", "searches for saddles and their ends with a learned potential, and not DFT (65 atoms): 31 s on one shared H100.", "rev-vdW-DF2 force constants of an adsorbate by finite differences in our DFT code (65 atoms): 357 s on 16 vCPUs (AMD EPYC)."]}